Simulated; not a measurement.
{"formula": "ScHf2Zr4Ti", "space_group": "P4/mmm", "property": "relaxed structure and formation energy", "method": {"name": "r²SCAN", "program": "dft", "known_error": "On alloys and other crystals with few anions or none in our tests, it missed measured formation enthalpies by 0.05 eV per atom and volumes by 1.5% on average. Its competing phases and elements may have used any of our builds. Put on one zero, their energies agreed within 0.13 meV per atom in nine of ten, but about one magnetic run in fifty ended in another state."}, "notes": ["A learned potential took the relaxation's first steps, and DFT finished it. No distortion of lower symmetry was looked for, except any that an order of spins or orbitals brings, so the crystal may be unstable against one.", "The values with spin–orbit coupling rest on a further run, with no atom moved. All the others leave it out.", "The hull is built from a list of measured and predicted phases of these elements, in the same method. Most of those were relaxed by a learned potential and then loosely by DFT, which in a few left the potential's cell as it was.", "In our tests the cohesive energies of 22 transition metals missed by 0.4 eV per atom on average, and a compound carries its elements' errors in proportion.", "The states at the Fermi level are averaged over about 0.1 eV.", "A label such as Hf1 counts that element's sites, in the structure's order.", "Our list of phases has no other structure of this formula, so none was compared."], "values": {"formation_energy_eV_per_atom": 0.094, "energy_above_hull_meV_per_atom": 117, "cohesive_energy_eV_per_atom": 5.43, "band_gap_eV": 0.0, "states_at_fermi_level_per_eV_per_atom": 1.51, "unenhanced_sommerfeld_coefficient_mJ_per_K2_per_mol_of_atoms": 3.55, "density_g_per_cm3": 7.56, "volume_Å3_per_atom": 22.36, "magnetic_order": "none", "formation_energy_with_spin_orbit_eV_per_atom": 0.091, "band_gap_with_spin_orbit_eV": 0.0, "states_at_fermi_level_with_spin_orbit_per_eV_per_atom": 1.53, "dimensions_of_bonding": 3, "is_polar": false, "nearest_neighbours_Å": {"Hf–Zr": 3.12, "Zr–Ti": 3.12, "Sc–Hf": 3.16}, "neighbours": {"Sc": "4 Hf at 3.16 Å and 8 Zr at 3.21 Å [cuboctahedron]", "Hf1": "8 Zr at 3.12 Å and 4 Ti at 3.16 Å [cuboctahedron]", "Hf2": "4 Sc at 3.16 Å and 8 Zr at 3.21 Å [cuboctahedron]", "Zr": "4 Hf (2 at 3.12 and 2 at 3.21 Å), 2 Ti at 3.12 Å, 4 Zr at 3.16 Å and 2 Sc at 3.21 Å [cuboctahedron]", "Ti": "8 Zr at 3.12 Å and 4 Hf at 3.16 Å [cuboctahedron]"}, "lowest_mixture_of_other_formulas": [{"formula": "HfZr2", "space_group": "P6/mmm", "share_of_atoms": 0.562, "formation_energy_eV_per_atom": -0.03, "structure_is_from": "OQMD"}, {"formula": "HfTi2", "space_group": "P6/mmm", "share_of_atoms": 0.188, "formation_energy_eV_per_atom": -0.017, "structure_is_from": "OQMD"}, {"formula": "ScZr8", "space_group": "P6/mmm", "share_of_atoms": 0.141, "formation_energy_eV_per_atom": -0.02, "structure_is_by_analogy": true}, {"formula": "Sc", "share_of_atoms": 0.109}], "energy_above_that_mixture_meV_per_atom": 117}, "structure": {"cell": {"a": 4.471, "c": 8.949}, "sites": [["Sc", "1a", 0, 0, 0], ["Hf", "1b", 0, 0, 0.5], ["Hf", "1c", 0.5, 0.5, 0], ["Zr", "4i", 0, 0.5, 0.2574], ["Ti", "1d", 0.5, 0.5, 0.5]], "relaxed_in": "r²SCAN", "before_relaxation": {"source": "a calculated one from the Alexandria database", "space_group": "P4/mmm", "cell": {"a": 4.472, "c": 8.91}, "sites": [["Sc", "1a", 0, 0, 0], ["Hf", "1b", 0, 0, 0.5], ["Hf", "1c", 0.5, 0.5, 0], ["Zr", "4i", 0, 0.5, 0.2569], ["Ti", "1d", 0.5, 0.5, 0.5]]}}, "notes_on_the_results": {"notes": ["The formation energy is relative to hcp Sc (ferromagnetic in r²SCAN, unlike the real metal; the moments lower that metal by about 40 meV per Sc atom), hcp Hf, ω-Zr (lower in r²SCAN than its usual form) and ω-Ti (lower in r²SCAN than its usual form).", "No lower state came from starting with parallel or opposed spins."]}, "run_times": {"relaxation_and_ground_state": ["The learned potential PET-MAD, first guess at the structure, which DFT may not use (8 atoms): 10 s on 4 vCPUs (AMD EPYC).", "r²SCAN single point, 22 runs: from 12 s (8 atoms, 196 k-points, light settings) to 1.7 min (16 atoms, 100 k-points, spin-polarised, light settings) on 4 vCPUs (Intel Xeon), summing to 14 min.", "r²SCAN single point, 3 runs (16 atoms, spin-polarised): from 19 s (96 k-points, light settings) to 91 s (256 k-points) on 16 vCPUs, summing to 2.3 min.", "r²SCAN relaxation (8 atoms, 192 k-points, 5 steps): 27 s on 4 vCPUs (Intel Xeon).", "r²SCAN relaxation (16 atoms, 256 k-points, spin-polarised, 4 steps): 2.0 min on 16 vCPUs (Intel Xeon).", "r²SCAN single point with band energies (8 atoms, 294 k-points, bands at 126 k-points): 24 s on 4 vCPUs (Intel Xeon).", "r²SCAN single point with density of states (8 atoms, 128 k-points, 1,024-point k-mesh for the density of states): 27 s on 4 vCPUs (Intel Xeon).", "r²SCAN+SOC single point with density of states (8 atoms, 128 k-points, 1,024-point k-mesh for the density of states): 30 s on 16 vCPUs (Intel Xeon).", "Together these used 2.3 vCPU-hours."]}}